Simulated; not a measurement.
{"formula": "BiFeO3", "space_group": "C2/m", "property": "effective masses", "method": {"name": "r²SCAN+U without spin–orbit coupling or phonons, as the bare bands' conductivity masses, averaged over each edge's carriers at 300 K", "program": "The DFT code and BoltzTraP2 26.3.1"}, "notes": ["A carrier's mass is the harmonic mean over directions.", "The distance to the next band is the least at one k-point, among the states within 0.1 eV of the edge.", "Spin–orbit coupling on its heavy atoms can change the masses markedly.", "The moments are held in their order, which a real crystal may have lost at 300 K. Another order, even of nearly the same energy, can halve or double a heavy mass.", "These masses can depend strongly on the U, and with the same U two codes differed by a quarter in one of our tests. Real carriers in such a crystal may hop as small polarons, which are left out.", "Coordinates of k are in the reciprocal axes of the conventional cell.", "The remaining notes are on the crystal's structure and ground state.", "A real form can lie above another if it is made at high pressure or temperature. DFT can also misrank two forms, as r²SCAN puts rutile above anatase, and hcp Co above bcc.", "In our tests on oxides, the gap in r²SCAN with a U missed measured ones by 0.5 eV on average, and was about as often too wide as too narrow.", "With spin–orbit coupling a gap in r²SCAN+U is usually too narrow, so it needn't be nearer the real one than the gap without.", "r²SCAN+U can choose the wrong magnetic order, or give one to a crystal that really has none."], "caution": "Some of these results are doubtful; see the notes after them.", "structure": {"cell": {"a": 17.795, "b": 7.856, "c": 5.581, "beta": 108.44}, "sites": [["Bi", "4i", 0.0836, 0, 0.7753], ["Bi", "4i", 0.2529, 0, 0.5407], ["Bi", "4i", 0.4139, 0, 0.2108], ["Fe", "4e", 0.25, 0.25, 0], ["Fe", "8j", 0.0825, 0.2479, 0.3188], ["O", "4g", 0, 0.2182, 0], ["O", "4h", 0, 0.1828, 0.5], ["O", "4i", 0.1148, 0, 0.4151], ["O", "4i", 0.2298, 0, 0.9189], ["O", "4i", 0.442, 0, 0.6301], ["O", "8j", 0.1534, 0.2896, 0.7032], ["O", "8j", 0.1796, 0.2765, 0.2271]], "relaxed_in": "r²SCAN+U (U = 2.5 eV on Fe)", "starting_structure": "a calculated one from the Alexandria database"}, "values": {"electron_mass_mₑ": 6.3, "electron_masses_by_direction_mₑ": {"along c": 3.0, "along b": 9.4, "normal to the bc plane": 30}, "electron_density_of_states_mass_mₑ": 6.1, "effective_density_of_conduction_states_at_300_K_per_cm3": 3.8e+20, "conduction_bottom_at": "zone-boundary point k = (0.5, 0.5, −0.5)", "distance_to_the_next_conduction_band_of_its_spin_eV": 0.05, "hole_mass_mₑ": 1.8, "hole_masses_by_direction_mₑ": {"along b": 1.3, "at 16° from the normal to the bc plane": 1.3, "at 16° from c": 6.5}, "hole_density_of_states_mass_mₑ": 2.4, "effective_density_of_valence_states_at_300_K_per_cm3": 9.2e+19, "valence_top_at": "zone-boundary point k = (0.5, 0.5, −0.5)", "distance_to_the_next_valence_band_of_its_spin_eV": 0.17}, "ground_state": {"method": "r²SCAN+U", "program": "dft", "energy_above_hull_meV_per_atom": 15, "magnetic_order": "antiferromagnetic"}, "notes_on_the_results": {"notes": ["The remaining notes are on the crystal's structure and ground state.", "Another structure of this formula, a measured one (COD 2102909) in space group R3c, lies 11 meV per atom below the crystal.", "The ground state's band edges weren't searched for again with spin–orbit coupling, so its gap with that may be too wide."], "on_the_method": {"known_error": "We have no test on magnets or on bands as narrow as its electrons', whose masses depend strongly on the functional and the U, and whose real carriers often hop as small polarons."}}, "run_times": {"this_property": ["r²SCAN+U single point with band energies, 5 runs (30 atoms, 120 k-points, spin-polarised): from 68 s (bands at 74 k-points) to 3.0 min (bands at 320 k-points) on 16 vCPUs (AMD EPYC), summing to 11 min.", "BoltzTraP2, band interpolation and Boltzmann transport (30 atoms, 28 bands, 599 irreducible k-points): 16 s on 4 vCPUs (AMD EPYC).", "Together these used 2.8 vCPU-hours."]}}